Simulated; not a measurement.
{"property": "capture of carriers at a defect's level", "host": "monoclinic HfO₂", "formula": "HfO2", "space_group": "P2_1/c", "defect": "Re on a site of Hf", "symbol": "Re_Hf", "level": "(+3/+2)", "series": ["Capture at the levels of Re_Hf in monoclinic HfO₂", "Capture at the (+3/+2) level of Re_Hf in monoclinic HfO₂, alone and with a neighbouring defect", "Capture at the (+3/+2) level of defects on a site of Hf in monoclinic HfO₂", "Capture at the (+3/+2) level of Re on a cation's site, in several hosts"], "method": "Every value is calculated by DFT, and not measured, in our plane-wave PAW DFT code. Each is under its method's name: the screened hybrid HSE06; DD-r²SCAN, which is r²SCAN with a share of 1/ε∞ = 0.22 of unscreened exact exchange; the middle-range hybrid HISS; or plain r²SCAN, whose gap is too narrow. The cell has 144 sites, on r²SCAN's lattice, with one mean-value k-point and smooth cutoffs centred on 510 eV (HSE06 and HISS) and 540 eV (DD-r²SCAN and r²SCAN). Each charge's start came from a search of many sites, shapes and spins in r²SCAN and HSE06. HSE06 relaxed those starts. To find two states that a downhill path joins, one charge's structure is then given the other charge and relaxed. Each method relaxed both states at those spins, and followed each along the line through the minima, with closed shells kept unpolarised. Lower electronic states were searched for at both minima's structures, and not at the other points. The points take a looser SCF tolerance than the default, which moved a test's energy by under 0.2 meV. Where the carrier leaves its orbital on the defect, the difference of the two curves is extended as a straight line. Levels have Kumagai and Oba's correction (Phys. Rev. B 89, 195205), and count from that method's own band edges. The ions beyond the cell are added, as a second vibration that a point charge displaces, to the relaxation energies, Huang–Rhys factors, light, barriers and cross-sections. Cross-sections follow Alkauskas, Yan and Van de Walle (Phys. Rev. B 90, 075202), on each method's anharmonic curves. All take HSE06's electron–phonon coupling with the bands within 26 meV of the edge, uncorrected for the cell's charge, and a point charge's Sommerfeld factor at HSE06's harmonic mean mass. That analysis is by our own code. There is no spin–orbit coupling, dispersion term, vibrational entropy or narrowing of the gap by vibrations.", "lab_check": {"result": "This kind missed most of the marks that were set before it was compared with measurements. Only its levels passed. The figures are HSE06's, mostly for Si, Ge and GaN, and no gate oxide or silicon nitride was checked.", "levels": "Passed in HSE06 and DD-r²SCAN, and missed in the other two. 55 of 57 were found, and missed by 0.13 eV on average (10% of the gap), and by up to 0.67. DD-r²SCAN's missed by 0.13, HISS's by 0.18 and r²SCAN's by 0.28. Differences within a host missed by 0.14 eV, which is 90% of their mean size, though those over 0.2 eV had the right sign in 93% of pairs. The only three in oxides (Ga₂O₃ and ZnO) were all about 0.4 eV too shallow (34 to 71% of their depth). HSE06's gaps of GaN and AlN are 8% too narrow, and the other hybrids' 5 to 16% too wide. Oxides' gaps may be further off.", "relaxation_energies": "Missed. 20 were too large by 0.17 eV on average (53% of the measured mean), as an offset and not a factor, and the other hybrids' were larger still. In GaN about 0.07 eV of that comes from how the measured ones are defined. Changes within a host were good to 28%, and those over 0.1 eV had the right sign in 96% of pairs. Ten phonon energies were 37% too low, largely as they leave out the ions beyond the cell.", "light": "Missed. All 16 energies were too low, by 0.45 eV on average (17%; DD-r²SCAN's missed by 12% and HISS's by 11%) and by up to 1.3 in ZnO, though changes over 0.2 eV within a host all had the right sign. Ten widths in GaN were within 11% on average, but their order was unreliable.", "cross_sections": "Missed badly. 30 of 44 got a value. The 16 that release under three times their relaxation energy were off by a median factor of 10, and by up to 10⁵. The other 14 were off by a median factor of about 6,000, and by up to 10¹⁰ or more, nearly all too low, as were all 7 at attractive centres.", "barriers": "Missed. The cross-sections' own had a value for only 11, which missed by 0.02 eV on average, or as much as their size. Of the 16 classical barriers on the curves, 8 were under 0.1 eV, and the rest were 0.12 to 2.3 eV. So a high barrier or a small cross-section here doesn't show that the real capture is slow."}, "known_error": "A random sample, of 69 levels of 25 defects, was repeated in HSE06 in a cell about twice as large, at one k-point. In gaps over 2 eV the levels moved by 0.3% of the gap on average, the relaxation energies by 1.5% of their mean and the barriers by 5% of theirs. In narrower gaps those were 1.3%, 7% and 27%, the last mostly in a few cases. Cross-sections typically moved under twofold, but at worst by over 10⁵ (in Ge). By the later, fuller set of those repeats, about one in nine distances between the minima, and one in seven Huang–Rhys factors, moved by 10% or more. Searching 26 crossings in all coordinates changed their barriers by about 20% of their mean, and lowered 5 by over 0.1 eV. In a small cell, VASP's HSE06 repeated 172 sums of the two relaxation energies to 0.3% of their mean in the wider gaps, and to 0.5% in the narrower. In one more it ended in another electronic state, and was 55% higher. A barrier that rests on an extended curve is rough. Searching 47 defects again, with three times the random moves, found a state that was over 0.1 eV lower at 5 of their 154 stable charges (3%), all in oxides.", "definitions": "Q is the mass-weighted distance along the straight line from the higher charge's minimum (x = 0) to the lower's (x = 1). A charge's relaxation energy is its energy at the other's structure above its own minimum. Its phonon energy is from the cell's curvature along Q about that minimum, and its Huang–Rhys factor counts the phonons in its relaxation. A barrier on the curves is the least classical energy at which the two states meet, with the carrier at its band's edge. Tunnelling or a crossing off the line can make a real activation energy far lower, and a repulsive centre's field adds to it. Marcus's is (released − λ)²/4λ, for the mean relaxation energy λ, where the two are within twofold. A capture is inverted if it releases more than the final charge's relaxation energy. Light's energies are vertical ones, between the level and that band's edge. They're given where they lie in the gap and both charges keep the carrier on the defect, and don't show that it glows. A width is at half height, for a Gaussian. It takes one vibration along the line for all those in the cell, and so is narrower than they would give wherever soft and stiff ones both take part. A cross-section is for direct capture by many phonons alone, into one final structure, and is the coefficient over √(3kT/m), with the density-of-states mass. It leaves out capture through excited or hydrogen-like states, other vibrations, Auger capture and light, so a real one can be far larger. The carrier is taken to be in its band, though many oxides trap holes by themselves. A host's atom between the sites, with an empty site beside it, has sometimes just swung aside by about 1 Å, with its bonds whole. A small v is a vacancy.", "notes_with_values_in_HSE06_unless_they_name_another_method": ["In this host HSE06 traps a hole with no defect, about 0.11 eV from its band's edge. So a defect binds one only by as much as its level is deeper than that."], "band_gap_eV": {"HSE06": 5.72, "DD-r²SCAN": 6.58, "HISS": 6.58, "r²SCAN": 4.59}, "level_above_valence_band_eV": {"HSE06": 1.21, "DD-r²SCAN": 1.5, "HISS": 1.42, "r²SCAN": 0.72}, "distance_between_the_minima_u½Å": {"HSE06": 1.99, "DD-r²SCAN": 2.02, "HISS": 2.03, "r²SCAN": 1.81}, "longest_move_of_an_atom_Å": {"HSE06": 0.13, "DD-r²SCAN": 0.13, "HISS": 0.13, "r²SCAN": 0.11}, "part_of_each_relaxation_energy_from_ions_beyond_the_cell_eV": 0.28, "states": [{"charge": 3, "net_spin_μB": 0, "structure_in_HSE06": "One Re lies on a 7-fold site of Hf, with 7 O at 1.80 to 2.17 Å.", "relaxation_energy_eV": {"HSE06": 0.86, "DD-r²SCAN": 0.89, "HISS": 0.95, "r²SCAN": 0.75}, "phonon_energy_meV": {"HSE06": 36, "DD-r²SCAN": 37, "HISS": 38, "r²SCAN": 36}, "Huang_Rhys_factor": {"HSE06": 19.0, "DD-r²SCAN": 20.0, "HISS": 21.0, "r²SCAN": 16.0}}, {"charge": 2, "net_spin_μB": 1, "structure_in_HSE06": "One Re lies on a 7-fold site of Hf, with 7 O at 1.85 to 2.19 Å.", "relaxation_energy_eV": {"HSE06": 0.93, "DD-r²SCAN": 0.97, "HISS": 1.03, "r²SCAN": 0.82}, "phonon_energy_meV": {"HSE06": 36, "DD-r²SCAN": 37, "HISS": 38, "r²SCAN": 36}, "Huang_Rhys_factor": {"HSE06": 21.0, "DD-r²SCAN": 22.0, "HISS": 23.0, "r²SCAN": 18.0}}], "electron_capture": {"reaction": "Re_Hf(+3) + e⁻ → Re_Hf(+2)", "centre": "attractive", "energy_released_eV": {"HSE06": 4.5, "DD-r²SCAN": 5.08, "HISS": 5.15, "r²SCAN": 3.87}, "barrier_rests_on_an_extended_curve_in": "HSE06, DD-r²SCAN, HISS and r²SCAN", "barrier_on_the_curves_eV": {"HSE06": "over 2.5", "DD-r²SCAN": "over 2.5", "HISS": "over 2.5", "r²SCAN": "over 2.5"}, "Marcus's_barrier_eV": {"HSE06": "over 2.5", "DD-r²SCAN": "over 2.5", "HISS": "over 2.5", "r²SCAN": "over 2.5"}, "emitted_light_eV": {"HSE06": 3.57, "DD-r²SCAN": 4.11, "HISS": 4.13, "r²SCAN": 3.04}, "its_width_at_0_K_eV": {"HSE06": 0.52, "DD-r²SCAN": 0.53, "HISS": 0.55, "r²SCAN": 0.5}, "absorbed_light_that_frees_the_carrier_eV": {"HSE06": 5.36, "DD-r²SCAN": 5.97, "HISS": 6.1}, "doubts_on_the_cross_section": "In HSE06 the capture releases over three times its relaxation energy, where one vibration gives far too little, and other routes usually take over. An attractive centre often captures much faster through its hydrogen-like states.", "direct_multiphonon_cross_section_at_300_K_cm²": {"HSE06": "under 1e-24", "DD-r²SCAN": "under 1e-24", "HISS": "under 1e-24", "r²SCAN": "under 1e-24"}, "in_HSE06": {"coupling_eV_per_u½Å": 0.0046, "coupling_taken_at": "Re_Hf(+2)", "Sommerfeld_factor_at_300_K": 31.0}}, "hole_capture": {"reaction": "Re_Hf(+2) + h⁺ → Re_Hf(+3)", "centre": "repulsive", "energy_released_eV": {"HSE06": 1.21, "DD-r²SCAN": 1.5, "HISS": 1.42, "r²SCAN": 0.72}, "barrier_on_the_curves_eV": {"HSE06": 0.04, "HISS": 0.07, "r²SCAN": 0.0}, "Marcus's_barrier_eV": {"HSE06": 0.03, "DD-r²SCAN": 0.09, "HISS": 0.05, "r²SCAN": 0.0}, "emitted_light_eV": {"HSE06": 0.36, "DD-r²SCAN": 0.61, "HISS": 0.47}, "absorbed_light_that_frees_the_carrier_eV": {"HSE06": 2.15, "DD-r²SCAN": 2.47, "HISS": 2.45, "r²SCAN": 1.54}, "doubts_on_the_cross_section": "A point charge overstates the repulsion of so heavy or weakly screened a carrier.", "direct_multiphonon_cross_section_at_300_K_cm²": {"HSE06": 2.1e-23, "DD-r²SCAN": 3.8e-24, "HISS": 1.2e-23, "r²SCAN": 4.5e-23}, "its_range_among_the_hybrids_in_decades": 0.7, "in_HSE06": {"coupling_eV_per_u½Å": 0.0007, "coupling_taken_at": "Re_Hf(+3)", "Sommerfeld_factor_at_300_K": 6.9e-06, "coefficient_at_300_K_cm³_per_s": 1.4e-16, "cross_section_cm²": {"150 K": "under 1e-24", "450 K": 1.3e-22}, "its_activation_energy_near_300_K_eV": 0.13}}, "agreement_between_methods": {"the_level_lies": {"in the gap's lower half": "HSE06, DD-r²SCAN, HISS and r²SCAN"}, "the_lower_barrier_on_the_curves_is": {"the hole's": "HSE06, DD-r²SCAN, HISS and r²SCAN"}, "the_electron's_capture_is": {"inverted": "HSE06, DD-r²SCAN, HISS and r²SCAN"}, "the_hole's_capture_is": {"inverted": "HSE06, DD-r²SCAN and HISS", "not inverted": "r²SCAN"}, "range_of_λ_among_the_hybrids_as_percent_of_its_mean": 10}, "atoms_in_HSE06": {"orbital_that_takes_the_carrier": "By Löwdin's projections at x = 0.5 and one k-point, which can make like atoms differ, it has 57% on Re1 (mostly d), 8% on O2 (mostly p), 7% on O3 (mostly p) and 6% on O1 (mostly p), and 1% on the half of the atoms that is furthest from the defect.", "bonds_and_near_distances_that_change_most_Å_from_+3_to_+2": ["O3–Hf4 2.513 → 2.355", "O3–Re1 1.871 → 2.007", "Hf3–O2 2.320 → 2.209", "Hf2–O4 2.416 → 2.327", "Hf1–O1 2.326 → 2.242", "O4–Re1 1.917 → 1.988"], "columns": "atom | place at x = 0, in Å from the defect's middle | move to x = 1, in Å | moments at x = 0 and 1, in μB | Bader charges likewise", "nearest_atoms": ["Re1 | 0.00 0.00 0.00 | -0.01 0.01 -0.02 | 0.00 0.75 | 3.18 2.93", "O1 | -1.08 1.32 0.61 | -0.01 0.04 0.05 | 0.00 0.03 | -1.08 -1.14", "O2 | -1.49 -1.03 -0.25 | -0.03 -0.07 0.00 | 0.00 0.05 | -1.09 -1.17", "O3 | 0.58 -1.31 1.20 | -0.02 -0.09 0.08 | 0.00 0.04 | -1.17 -1.27", "O4 | 1.43 0.97 -0.82 | 0.03 0.04 -0.07 | 0.00 0.02 | -1.21 -1.27", "O5 | -0.65 0.55 -1.80 | -0.04 0.03 0.02 | 0.00 0.02 | -1.22 -1.23", "O6 | 1.05 0.97 1.58 | 0.01 -0.03 -0.04 | 0.00 0.01 | -1.29 -1.30", "O7 | 1.02 -1.50 -1.20 | 0.02 -0.01 0.01 | 0.00 0.01 | -1.32 -1.34", "Hf1 | -0.41 2.16 2.67 | -0.01 -0.02 -0.02 | 0.00 0.01 | 2.78 2.78", "Hf2 | 0.43 2.17 -2.66 | 0.01 -0.01 0.02 | 0.00 0.01 | 2.79 2.78", "Hf3 | -2.93 -2.69 0.48 | 0.03 0.02 -0.01 | 0.00 0.01 | 2.79 2.79", "Hf4 | -0.48 -3.10 2.62 | 0.02 0.03 -0.02 | 0.00 0.00 | 2.76 2.77"]}, "curves_in_HSE06": {"columns": "x | Q in u½Å | the cell's energy in eV above its own minimum, of Re_Hf(+3) | of Re_Hf(+2). Brackets mark a point that the curve leaves out, as one charge's electrons are changing their state there or before it, and a dash one that wasn't obtained.", "points": ["-1.85 | -3.68 | 2.630 | (5.841)", "-1.40 | -2.79 | 1.425 | 4.062", "-0.95 | -1.89 | 0.620 | 2.605", "-0.48 | -0.96 | 0.152 | 1.463", "0.00 | 0.00 | 0.000 | 0.650", "0.25 | 0.50 | 0.038 | 0.362", "0.50 | 1.00 | 0.149 | 0.159", "0.75 | 1.49 | 0.329 | 0.040", "1.00 | 1.99 | 0.576 | 0.000", "1.47 | 2.93 | 1.208 | 0.138", "1.98 | 3.94 | 2.139 | 0.600", "2.50 | 4.97 | 3.310 | 1.405", "3.03 | 6.03 | (4.696) | 2.611"]}, "host_crystal": {"primitive_cell_Å": ["5.1136 0.0000 -0.0068", "0.0000 5.1816 0.0000", "-0.8647 0.0000 5.2237"], "supercell_matrix": [[-1, 2, -1], [1, 2, 1], [2, -1, -1]], "nearest_image_Å": 12.4, "means_over_directions_in_r²SCAN": {"optical_permittivity": 4.55, "static_permittivity": 17.6, "mean_longitudinal_optical_phonon_meV": 83}, "masses_of_one_band_and_valley_in_HSE06": {"electron": {"density_of_states": 1.6, "harmonic_mean": 1.3}, "hole": {"density_of_states": 3.1, "harmonic_mean": 2.7}}}, "run_times": ["HSE06 relaxation and search for lower electronic states in our DFT code, 3 runs (144 atoms): 29 to 52 s each on one H100.", "HSE06 in our DFT code: both charges' relaxations, the points of both curves, and the searches for lower electronic states (144 atoms): 277 s on one H100.", "HSE06 relaxation of the perfect supercell, and band edges in the primitive cell, in our DFT code (144 atoms): 19 s on one H200.", "HSE06 electron–phonon couplings with the band edges in our DFT code (144 atoms): 170 s on one H100.", "DD-r²SCAN in our DFT code: both charges' relaxations, the points of both curves, and the searches for lower electronic states (144 atoms): 320 s on one H100.", "DD-r²SCAN relaxation of the perfect supercell, and band edges in the primitive cell, in our DFT code (144 atoms): 17 s on one H200.", "HISS in our DFT code: both charges' relaxations, the points of both curves, and the searches for lower electronic states (144 atoms): 341 s on one H100.", "HISS relaxation of the perfect supercell, and band edges in the primitive cell, in our DFT code (144 atoms): 49 s on one H200.", "r²SCAN in our DFT code: both charges' relaxations, the points of both curves, and the searches for lower electronic states (144 atoms): 1,789 s on 32 vCPUs (AMD EPYC 9755).", "r²SCAN relaxation of the perfect supercell, and band edges in the primitive cell, in our DFT code (144 atoms): 20 s on 32 vCPUs (AMD EPYC)."]}